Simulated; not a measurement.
{"formula": "C4H4AgN3O2", "space_group": "Pca2_1", "property": "electric field gradients and quadrupole couplings", "method": {"name": "r²SCAN+rVV10", "program": "dft", "known_error": "In our tests on 74 crystals, 83 quadrupole couplings of various elements lay typically 10% from the measured ones, and within 25% four times in five, though small ones can be far off."}, "notes": ["The gradients are for atoms at rest. Vzz is the tensor's principal value of largest size. A coupling is the size of eQVzz/h, for the isotope's tabulated quadrupole moment Q (Stone, IAEA, INDC(NDS)-0833, 2021). A site's number counts its element's sites in the structure's order.", "Our tests had no ²H, and no ¹⁴N in a molecule. Where water or a CH₃, NH₃ or NH₄ group turns, a measured coupling is an average, and can be far smaller.", "The remaining notes are on the crystal's structure and ground state.", "r²SCAN+rVV10 puts Cu's and Ag's filled d levels too high, so such a compound's gap is typically 0.6 to 1.1 eV too narrow, and can close."], "values": {"sites": {"Ag": {"Vzz_1e21_V_per_m2": -13.3, "asymmetry": 0.73}, "C1": {"Vzz_1e21_V_per_m2": -2.52, "asymmetry": 0.5}, "C2": {"Vzz_1e21_V_per_m2": 3.45, "asymmetry": 0.09}, "C3": {"Vzz_1e21_V_per_m2": -2.51, "asymmetry": 0.3}, "C4": {"Vzz_1e21_V_per_m2": 3.73, "asymmetry": 0.16}, "O1": {"Vzz_1e21_V_per_m2": -13.1, "asymmetry": 0.33, "isotope": "17O", "quadrupole_coupling_size_MHz": 8.14, "highest_NQR_line_MHz": 2.39}, "O2": {"Vzz_1e21_V_per_m2": -12.1, "asymmetry": 0.64, "isotope": "17O", "quadrupole_coupling_size_MHz": 7.48, "highest_NQR_line_MHz": 2.1}, "N1": {"Vzz_1e21_V_per_m2": 7.66, "asymmetry": 0.77, "Vzz_axis": "at 59° to its shortest bond (to C)", "isotope": "14N", "quadrupole_coupling_size_MHz": 3.79, "highest_NQR_line_MHz": 3.57}, "N2": {"Vzz_1e21_V_per_m2": -5.29, "asymmetry": 0.39, "Vzz_axis": "at 52° to its shortest bond (to C)", "isotope": "14N", "quadrupole_coupling_size_MHz": 2.62, "highest_NQR_line_MHz": 2.22}, "N3": {"Vzz_1e21_V_per_m2": -6.09, "asymmetry": 0.78, "Vzz_axis": "at 87° to its shortest bond (to C)", "isotope": "14N", "quadrupole_coupling_size_MHz": 3.01, "highest_NQR_line_MHz": 2.84}, "H1": {"Vzz_1e21_V_per_m2": 2.83, "asymmetry": 0.06, "isotope": "2H", "quadrupole_coupling_size_MHz": 0.196, "highest_NQR_line_MHz": 0.149}, "H2": {"Vzz_1e21_V_per_m2": 2.64, "asymmetry": 0.06, "isotope": "2H", "quadrupole_coupling_size_MHz": 0.183, "highest_NQR_line_MHz": 0.14}, "H3": {"Vzz_1e21_V_per_m2": 2.71, "asymmetry": 0.08, "isotope": "2H", "quadrupole_coupling_size_MHz": 0.187, "highest_NQR_line_MHz": 0.144}, "H4": {"Vzz_1e21_V_per_m2": 2.61, "asymmetry": 0.11, "isotope": "2H", "quadrupole_coupling_size_MHz": 0.18, "highest_NQR_line_MHz": 0.14}}}, "structure": {"cell": {"a": 6.898, "b": 6.392, "c": 12.78}, "sites": [["Ag", "4a", 0.1329, 0.0856, 0], ["C", "4a", 0.1117, 0.5801, 0.0016], ["C", "4a", 0.1126, 0.8417, 0.3128], ["C", "4a", 0.2267, 0.4791, 0.1472], ["C", "4a", 0.2286, 0.8323, 0.7281], ["O", "4a", 0.0007, 0.6901, 0.3208], ["O", "4a", 0.1138, 0.0047, 0.3685], ["N", "4a", 0.1492, 0.7543, 0.0532], ["N", "4a", 0.1572, 0.4063, 0.0569], ["N", "4a", 0.2248, 0.6873, 0.1454], ["H", "4a", 0.0495, 0.5758, 0.9243], ["H", "4a", 0.0926, 0.7856, 0.7652], ["H", "4a", 0.2068, 0.9857, 0.6925], ["H", "4a", 0.2167, 0.39, 0.7125]], "relaxed_in": "r²SCAN+rVV10", "starting_structure": "a measured one from the Crystallography Open Database"}, "ground_state": {"method": "r²SCAN+rVV10", "program": "dft", "energy_above_hull_meV_per_atom": 250, "magnetic_order": "none"}, "notes_on_the_results": {"notes": ["By Löwdin's projections, N1's p orbital along the axis of Vzz holds 1.01 electrons, and the two across it 1.41 each on average; N2's p orbital along the axis of Vzz holds 1.54 electrons, and the two across it 1.22 each on average; N3's p orbital along the axis of Vzz holds 1.44 electrons, and the two across it 1.14 each on average. These counts move charge from anions to cations, so they compare only between sites with like neighbours, and to about 0.03 electron. In our tests such counts followed large changes of a gradient, but not always those of about 10%.", "The remaining notes are on the crystal's structure and ground state.", "Its volume ends 7% smaller and its cell's a ends 7% shorter than in the measured structure from which it began."]}, "run_times": {"this_property": ["r²SCAN+rVV10 single point with electric field gradients (56 atoms, 64 k-points): 23 s on 16 vCPUs (AMD EPYC).", "r²SCAN+rVV10 single point (56 atoms, 64 k-points): 39 s on 16 vCPUs (AMD EPYC).", "Together these used 17 vCPU-minutes."]}}